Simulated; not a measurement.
{"formula": "La8As3P3N", "space_group": "R-3m", "property": "relaxed structure and formation energy", "method": {"name": "r²SCAN+rVV10", "program": "dft"}, "notes": ["A learned potential took the relaxation's first steps, and DFT finished it. No distortion of lower symmetry was looked for, except any that an order of spins or orbitals brings, so the crystal may be unstable against one.", "The hull is built from a list of measured and predicted phases of these elements, in the same method. Most of those were relaxed by a learned potential and then loosely by DFT, which in a few left the potential's cell as it was.", "The states at the Fermi level are averaged over about 0.1 eV.", "A label such as La1 counts that element's sites, in the structure's order.", "Our list of phases has no other structure of this formula, so none was compared.", "r²SCAN+rVV10 can give a metal moments that are too large, or that the real one lacks, and can choose the wrong order."], "caution": "Some of these results are doubtful; see the notes after them.", "values": {"formation_energy_eV_per_atom": -1.613, "energy_above_hull_meV_per_atom": 70, "cohesive_energy_eV_per_atom": 5.51, "band_gap_eV": 0.0, "states_at_fermi_level_per_eV_per_atom": 0.4, "unenhanced_sommerfeld_coefficient_mJ_per_K2_per_mol_of_atoms": 0.94, "density_g_per_cm3": 5.53, "volume_Å3_per_atom": 28.91, "magnetic_order": "ferromagnetic", "kind_of_order_is_decided_in_this_method": false, "net_moment_μB_per_formula_unit": 1.3, "dimensions_of_bonding": 3, "is_polar": false, "nearest_neighbours_Å": {"La–N": 2.75, "La–P": 2.98, "La–As": 3.03}, "neighbours": {"La1": "3 P at 2.98 Å and 3 As at 3.03 Å [LaP₃As₃ octahedron]", "La2": "1 N at 2.75 Å, 2 P at 2.99 Å, 2 As at 3.04 Å and 4 La (2 at 3.86 and 2 at 3.91 Å) [LaNP₂As₂ square pyramid]", "As": "6 La (2 at 3.03 and 4 at 3.04 Å)", "P": "6 La (2 at 2.98 and 4 at 2.99 Å)", "N": "6 La at 2.75 Å"}, "lowest_mixture_of_other_formulas": [{"formula": "La7AsP5", "space_group": "Cmcm", "share_of_atoms": 0.52, "formation_energy_eV_per_atom": -1.694, "structure_is_from": "Alexandria"}, {"formula": "LaAs", "space_group": "Fm-3m", "share_of_atoms": 0.32, "formation_energy_eV_per_atom": -1.834, "structure_is_from": "the Materials Project"}, {"formula": "La4N3", "space_group": "R-3m", "share_of_atoms": 0.156, "formation_energy_eV_per_atom": -1.388, "structure_is_from": "OQMD"}, {"formula": "La", "share_of_atoms": 0.004}], "energy_above_that_mixture_meV_per_atom": 70}, "structure": {"cell": {"a": 8.471, "c": 20.937}, "sites": [["La", "6c", 0, 0, 0.2519], ["La", "18h", 0.1537, 0.8463, 0.0748], ["As", "9d", 0.5, 0, 0.5], ["P", "9e", 0.5, 0, 0], ["N", "3a", 0, 0, 0]], "relaxed_in": "r²SCAN+rVV10", "before_relaxation": {"source": "a calculated one from the Alexandria database", "space_group": "R-3m", "cell": {"a": 8.484, "c": 20.995}, "sites": [["La", "6c", 0, 0, 0.2521], ["La", "18h", 0.1538, 0.8462, 0.0745], ["As", "9d", 0.5, 0, 0.5], ["P", "9e", 0.5, 0, 0], ["N", "3a", 0, 0, 0]]}}, "notes_on_the_results": {"notes": ["Through its 3 As and 3 P, La1 shares edges with 12 La, and corners with 6 La (La–P/As–La 180°). Through its 2 As, 2 P and 1 N, La2 shares edges with 8 La, and corners with 9 La (La–P/As/N–La 100 to 180°).", "The formation energy is relative to double hcp La, grey As, black P (measured enthalpies usually start from red P or else from white P, which lies higher) and N₂ molecules.", "The magnetic order is undecided, since a rougher run with opposed spins, which are slight within the atomic spheres, ended near or below parallel spins and wasn't followed up."], "on_the_method": {"known_error": "On compounds with a large volume per atom in our tests, it missed measured formation enthalpies by 0.06 eV per atom and volumes by 1.7% on average. Its competing phases and elements may have used any of our builds. Put on one zero, their energies agreed within 0.13 meV per atom in nine of ten, but about one magnetic run in fifty ended in another state."}}, "run_times": {"relaxation_and_ground_state": ["The learned potential PET-MAD, first guess at the structure, which DFT may not use (15 atoms): 12 s on 4 vCPUs (AMD EPYC).", "r²SCAN+rVV10 single point, 2 runs (15 atoms): 17 s (5×5×5 k-mesh, light settings) and 21 s (3×3×3 k-mesh, spin-polarised) on 4 vCPUs (AMD EPYC).", "r²SCAN+rVV10 single point, 10 runs: from 9 s (15 atoms, 6×6×6 k-mesh) to 48 s (30 atoms, 64 k-points, spin-polarised, light settings) on 16 vCPUs (AMD EPYC), summing to 3.5 min.", "r²SCAN+rVV10 relaxation (15 atoms, 108 k-points, spin-polarised, 5 steps): 23 s on 16 vCPUs (AMD EPYC).", "r²SCAN+rVV10 single point with band energies (15 atoms, 6×6×6 k-mesh, bands at 65 k-points, spin-polarised): 53 s on 16 vCPUs (AMD EPYC).", "Together these used 79 vCPU-minutes."]}}